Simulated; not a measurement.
{"formula": "Y2NiSi", "space_group": "P2_1/m", "property": "electric field gradients and quadrupole couplings", "method": {"name": "r²SCAN", "program": "our DFT code", "known_error": "In our tests on 74 crystals, 83 quadrupole couplings of various elements lay typically 10% from the measured ones, and within 25% four times in five, though small ones can be far off."}, "notes": ["The gradients are for atoms at rest. Vzz is the tensor's principal value of largest size. A coupling is the size of eQVzz/h, for the isotope's tabulated quadrupole moment Q (Stone, IAEA, INDC(NDS)-0833, 2021). A site's number counts its element's sites in the structure's order.", "The gradient at Ni is less sure than the known error says. In our repeats of gradients over 0.3 × 10²¹ V/m² that passed our other checks, our DFT code's and VASP's sizes differed by over a quarter at 17 of 48 sites of Ni and 12 of 44 of Ir, against 4% of all others."], "caution": "Some of these results are doubtful; see the notes after them.", "structure": {"cell": {"a": 5.783, "b": 4.087, "c": 7.733, "beta": 110.2}, "sites": [["Y", "2e", 0.2228, 0.25, 0.4138], ["Y", "2e", 0.2243, 0.25, 0.9452], ["Ni", "2e", 0.6052, 0.25, 0.7772], ["Si", "2e", 0.6532, 0.25, 0.2891]], "relaxed_in": "r²SCAN", "starting_structure": "a calculated one from the Alexandria database"}, "values": {"sites": {"Y1": {"Vzz_1e21_V_per_m2": -1.33, "asymmetry": 0.0}, "Y2": {"Vzz_1e21_V_per_m2": -0.43, "asymmetry": 0.27}, "Ni": {"Vzz_1e21_V_per_m2": 8.56, "asymmetry": 0.4, "Vzz_axis": "along c", "isotope": "61Ni", "quadrupole_coupling_size_MHz": 33.5, "highest_NQR_line_MHz": 17.2}, "Si": {"Vzz_1e21_V_per_m2": 0.73, "asymmetry": 0.97}}}, "ground_state": {"method": "r²SCAN", "program": "our DFT code", "energy_above_hull_meV_per_atom": 33, "magnetic_order": "none"}, "notes_on_the_results": {"notes": ["By Löwdin's projections, Ni's d orbitals hold 8.87 electrons, and dxy + dx²−y² − (dxz + dyz)/2 − dz² is −0.05, with z along the axis of Vzz. These counts move charge from anions to cations, so they compare only between sites with like neighbours, and to about 0.03 electron. A positive imbalance makes Vzz more positive, but uneven p orbitals, which aren't counted, often outweigh it.", "At Y1, Y2 and Si, a coarser mesh of k-points may change the gradient by up to a quarter, or by 0.04 × 10²¹ V/m² where it is small.", "Where the asymmetry is near 1, Vzz's sign and axis say little."]}, "run_times": {"this_property": ["Our DFT code, r²SCAN single point with electric field gradients, 2 runs (8 atoms): 16 s (1,056 k-points) and 28 s (2,376 k-points) on 16 vCPUs (AMD EPYC).", "Our DFT code, r²SCAN single point (8 atoms, 528 k-points): 14 s on 16 vCPUs (AMD EPYC).", "Together these used 15 vCPU-minutes."]}}